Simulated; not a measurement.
{"formula": "TiTaFe4", "space_group": "F-43m", "property": "Bader charges", "method": {"name": "r²SCAN, with Bader's analysis of the density", "program": "our DFT code", "known_error": "In our tests on over 100 crystals, our DFT code's and VASP's mean charges of an element differed by 0.01 e in the median, and by about 0.3 e at most, in perchlorates, where our DFT code's match a calculation with all the electrons."}, "notes": ["A Bader charge is not an oxidation state: in a salt it's usually smaller, and in an alloy it also counts how the atoms share the space.", "Our own script averages the atoms' charges, and gives any maximum of the density on a bond between two like atoms of a non-metal or metalloid to those atoms.", "Electrons between the atoms, as in an electride, count as an atom's unless the density has a maximum there.", "The values leave out spin–orbit coupling.", "The remaining notes are on the crystal's structure and ground state.", "r²SCAN puts the magnetic metals Cr, Fe and Co too low in energy beside many of their compounds, so one that has been made can seem unstable, most of all where that element is among its competing phases.", "r²SCAN can give a metal moments that are too large, or that the real one lacks, and can choose the wrong order."], "caution": "The crystal's structure or ground state is in some doubt; see the notes after the results.", "values": {"mean_charges_e": {"Ti": 1.36, "Ta": 0.76, "Fe": -0.53}, "mean_basin_volumes_Å3": {"Ti": 10.2, "Ta": 16.1, "Fe": 13.3}}, "structure": {"cell": {"a": 6.829}, "sites": [["Ti", "4a", 0, 0, 0], ["Ta", "4c", 0.25, 0.25, 0.25], ["Fe", "16e", 0.6251, 0.6251, 0.6251]], "relaxed_in": "r²SCAN", "starting_structure": "a calculated one from the Alexandria database"}, "ground_state": {"method": "r²SCAN", "program": "our DFT code", "energy_above_hull_meV_per_atom": 7, "magnetic_order": "ferrimagnetic"}, "notes_on_the_results": {"notes": ["The remaining notes are on the crystal's structure and ground state.", "Learned potentials relaxed some other structures of this formula and put them higher, and DFT didn't calculate them, so one may still be lower."]}, "run_times": {"this_property": ["Our DFT code, r²SCAN single point with Bader charges (6 atoms, 10×10×10 k-mesh, spin-polarised): 40 s on 4 vCPUs (AMD EPYC)."]}}